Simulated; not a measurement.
{"series": "ZrO2 with 2 Sc on cation sites and 2 X on anion sites, in a cell of 32 formula units, stress-free", "what_changes": "the element X", "about": "These values are gathered from the members' own records, and the series may have further members that aren't given here. A pair of members is compared in the methods that have both. The methods disagree on it if two put it in opposite orders, each by more than any stated margin, and it's otherwise too close to tell if one is within that margin. Signs are counted likewise. A percentage is null where the mean size is within the margin. Agreement between methods doesn't show that they're right.", "quantities": [{"quantity": "the monoclinic (P2₁/c) phase's energy over the polar phase's, in meV per formula unit", "methods_and_checks": ["DFT, from structures that the learned potential PET-MAD proposed. Each semilocal functional has its own relaxations, and any other method is a single point on those of r²SCAN+rVV10. The nearest checks against measurements follow, for r²SCAN+rVV10. The tetragonal phase's energy over the monoclinic's at 0 K, against the heats of that change in hot HfO2 and ZrO2: 28% too high on 2 values (mark 30%); the change is 98% off. This missed our marks. Whether the dopants with which one lab found a high remanent polarisation (Y, La, Sr, Ba, Nd, Sm and Er) favour polar over monoclinic HfO2, at 6.25%, more than those with a low one (Al, Ga, In, Mg, Co and Ni): 42 of 42 pairs go the right way. This met our marks. The order within either group wasn't tested. Which way HfO2's phases move with more Y, Sr, Ba, Mg or Ce, against experiment: 5 of 6 go the right way. This met our marks. The wrong one is Mg's."], "members": [{"member": "F", "r²SCAN+rVV10": -32.5, "r²SCAN": -48.5, "PBEsol": -50.9, "LDA": -38.1, "HSE06": -61.7}, {"member": "Cl", "r²SCAN+rVV10": -42.2, "r²SCAN": -53.6, "PBEsol": -56.5, "LDA": -46.9, "HSE06": -62.5}, {"member": "H", "r²SCAN+rVV10": -39.2, "r²SCAN": -55.3, "PBEsol": -56.8, "LDA": -44.2, "HSE06": -68.4}], "agreement": {"margin": 2.0, "all methods": {"on_each_member's_sign": {"agree": 3, "disagree": 0}, "on_each_pair's_order": {"agree": 1, "disagree": 1, "too_close_to_tell": 1}}, "r²SCAN against r²SCAN+rVV10": {"on_each_member's_sign": {"agree": 3, "disagree": 0}, "on_each_pair's_order": {"agree": 2, "disagree": 0, "too_close_to_tell": 1}, "mean_difference": -14.5, "mean_absolute_difference_as_percent_of_the_mean_size": 38.2, "mean_absolute_difference_in_changes_between_members_as_percent_of_their_mean_size": 48.5}, "PBEsol against r²SCAN+rVV10": {"on_each_member's_sign": {"agree": 3, "disagree": 0}, "on_each_pair's_order": {"agree": 2, "disagree": 0, "too_close_to_tell": 1}, "mean_difference": -16.8, "mean_absolute_difference_as_percent_of_the_mean_size": 44.2, "mean_absolute_difference_in_changes_between_members_as_percent_of_their_mean_size": 42.3}, "LDA against r²SCAN+rVV10": {"on_each_member's_sign": {"agree": 3, "disagree": 0}, "on_each_pair's_order": {"agree": 3, "disagree": 0}, "mean_difference": -5.1, "mean_absolute_difference_as_percent_of_the_mean_size": 13.4, "mean_absolute_difference_in_changes_between_members_as_percent_of_their_mean_size": 9.3}, "HSE06 against r²SCAN+rVV10": {"on_each_member's_sign": {"agree": 3, "disagree": 0}, "on_each_pair's_order": {"agree": 1, "disagree": 1, "too_close_to_tell": 1}, "mean_difference": -26.2, "mean_absolute_difference_as_percent_of_the_mean_size": 69.1, "mean_absolute_difference_in_changes_between_members_as_percent_of_their_mean_size": 91.8}}}, {"quantity": "the tetragonal (P4₂/nmc) phase's energy over the polar phase's, in meV per formula unit", "methods_and_checks": ["DFT, from structures that the learned potential PET-MAD proposed. Each semilocal functional has its own relaxations, and any other method is a single point on those of r²SCAN+rVV10. The nearest checks against measurements follow, for r²SCAN+rVV10. The tetragonal phase's energy over the monoclinic's at 0 K, against the heats of that change in hot HfO2 and ZrO2: 28% too high on 2 values (mark 30%); the change is 98% off. This missed our marks. Whether the dopants with which one lab found a high remanent polarisation (Y, La, Sr, Ba, Nd, Sm and Er) favour polar over monoclinic HfO2, at 6.25%, more than those with a low one (Al, Ga, In, Mg, Co and Ni): 42 of 42 pairs go the right way. This met our marks. The order within either group wasn't tested. Which way HfO2's phases move with more Y, Sr, Ba, Mg or Ce, against experiment: 5 of 6 go the right way. This met our marks. The wrong one is Mg's."], "members": [{"member": "F", "r²SCAN+rVV10": 33.0, "r²SCAN": 36.2, "PBEsol": 31.6, "LDA": 16.5, "HSE06": 37.5}, {"member": "Cl", "note": "Its own record lists a doubt. The cell that is listed as tetragonal is so only on average. It has distorted with the cell's own period, and only 67% of the Hf and Zr that could have eight bonds keep them. An undistorted tetragonal phase would lie higher.", "r²SCAN+rVV10": 31.9, "r²SCAN": 28.9, "PBEsol": 28.9, "LDA": 23.5, "HSE06": 29.7}, {"member": "H", "r²SCAN+rVV10": 23.3, "r²SCAN": 27.5, "PBEsol": 22.1, "LDA": 5.9, "HSE06": 28.6}], "agreement": {"margin": 2.0, "all methods": {"on_each_member's_sign": {"agree": 3, "disagree": 0}, "on_each_pair's_order": {"agree": 1, "disagree": 1, "too_close_to_tell": 1}}, "r²SCAN against r²SCAN+rVV10": {"on_each_member's_sign": {"agree": 3, "disagree": 0}, "on_each_pair's_order": {"agree": 1, "disagree": 0, "too_close_to_tell": 2}, "mean_difference": 1.47, "mean_absolute_difference_as_percent_of_the_mean_size": 11.8, "mean_absolute_difference_in_changes_between_members_as_percent_of_their_mean_size": 74.2}, "PBEsol against r²SCAN+rVV10": {"on_each_member's_sign": {"agree": 3, "disagree": 0}, "on_each_pair's_order": {"agree": 2, "disagree": 0, "too_close_to_tell": 1}, "mean_difference": -1.87, "mean_absolute_difference_as_percent_of_the_mean_size": 6.3, "mean_absolute_difference_in_changes_between_members_as_percent_of_their_mean_size": 18.6}, "LDA against r²SCAN+rVV10": {"on_each_member's_sign": {"agree": 3, "disagree": 0}, "on_each_pair's_order": {"agree": 2, "disagree": 0, "too_close_to_tell": 1}, "mean_difference": -14.1, "mean_absolute_difference_as_percent_of_the_mean_size": 48.0, "mean_absolute_difference_in_changes_between_members_as_percent_of_their_mean_size": 92.8}, "HSE06 against r²SCAN+rVV10": {"on_each_member's_sign": {"agree": 3, "disagree": 0}, "on_each_pair's_order": {"agree": 1, "disagree": 0, "too_close_to_tell": 2}, "mean_difference": 2.53, "mean_absolute_difference_as_percent_of_the_mean_size": 13.6, "mean_absolute_difference_in_changes_between_members_as_percent_of_their_mean_size": 77.3}}}, {"quantity": "the polar phase's gap, in eV", "methods_and_checks": ["DFT, from structures that the learned potential PET-MAD proposed. Each semilocal functional has its own relaxations, and any other method is a single point on those of r²SCAN+rVV10. The gap counts a defect's level. The nearest checks against measurements follow. The HSE06 gap, against a film of Hf0.5Zr0.5O2: 6% too high on 1 value (mark 10%). This met our marks."], "members": [{"member": "F", "r²SCAN+rVV10": 4.4, "r²SCAN": 4.4, "PBEsol": 3.87, "LDA": 3.9, "HSE06": 5.53}, {"member": "Cl", "r²SCAN+rVV10": 4.27, "r²SCAN": 4.27, "PBEsol": 3.75, "LDA": 3.77, "HSE06": 5.38}, {"member": "H", "r²SCAN+rVV10": 4.33, "r²SCAN": 4.34, "PBEsol": 3.81, "LDA": 3.8, "HSE06": 5.4}], "agreement": {"margin": 0.03, "all methods": {"on_each_member's_sign": {"agree": 3, "disagree": 0}, "on_each_pair's_order": {"agree": 2, "disagree": 0, "too_close_to_tell": 1}}, "r²SCAN against r²SCAN+rVV10": {"on_each_member's_sign": {"agree": 3, "disagree": 0}, "on_each_pair's_order": {"agree": 3, "disagree": 0}, "mean_difference": 0.00333, "mean_absolute_difference_as_percent_of_the_mean_size": 0.1, "mean_absolute_difference_in_changes_between_members_as_percent_of_their_mean_size": 7.7}, "PBEsol against r²SCAN+rVV10": {"on_each_member's_sign": {"agree": 3, "disagree": 0}, "on_each_pair's_order": {"agree": 3, "disagree": 0}, "mean_difference": -0.523, "mean_absolute_difference_as_percent_of_the_mean_size": 12.1, "mean_absolute_difference_in_changes_between_members_as_percent_of_their_mean_size": 7.7}, "LDA against r²SCAN+rVV10": {"on_each_member's_sign": {"agree": 3, "disagree": 0}, "on_each_pair's_order": {"agree": 2, "disagree": 0, "too_close_to_tell": 1}, "mean_difference": -0.51, "mean_absolute_difference_as_percent_of_the_mean_size": 11.8, "mean_absolute_difference_in_changes_between_members_as_percent_of_their_mean_size": 23.1}, "HSE06 against r²SCAN+rVV10": {"on_each_member's_sign": {"agree": 3, "disagree": 0}, "on_each_pair's_order": {"agree": 2, "disagree": 0, "too_close_to_tell": 1}, "mean_difference": 1.1, "mean_absolute_difference_as_percent_of_the_mean_size": 25.5, "mean_absolute_difference_in_changes_between_members_as_percent_of_their_mean_size": 46.2}}}, {"quantity": "the barrier to uniform reversal by the tetragonal structure, in meV per formula unit", "methods_and_checks": ["DFT, from structures that the learned potential PET-MAD proposed. Each semilocal functional has its own relaxations, and any other method is a single point on those of r²SCAN+rVV10. A barrier is its top over the starting state, so it leaves out the larger climb from any lower structure on the way. Barriers have no measured values. The nearest checks against measurements follow, for r²SCAN+rVV10. The steepest slope of a uniform reversal's energy against its polarisation, on the route where it's least, against the coercive fields along c of (111) HfO2 films with Ce, Y or Zr: 7.7 times as large on 5 values (mark 50%). This missed our marks. Films switch by nuclei and moving walls."], "members": [{"member": "F", "r²SCAN+rVV10": 46.5, "r²SCAN": 46.2, "PBEsol": 45.2, "LDA": 41.3, "HSE06": 46.2}, {"member": "Cl", "r²SCAN+rVV10": 64.2, "r²SCAN": 61.5, "PBEsol": 59.6, "LDA": 54.8, "HSE06": 61.6}, {"member": "H", "r²SCAN+rVV10": 40.4, "r²SCAN": 40.0, "PBEsol": 39.3, "LDA": 35.7, "HSE06": 39.9}], "agreement": {"margin": 2.0, "all methods": {"on_each_member's_sign": {"agree": 3, "disagree": 0}, "on_each_pair's_order": {"agree": 3, "disagree": 0}}, "r²SCAN against r²SCAN+rVV10": {"on_each_member's_sign": {"agree": 3, "disagree": 0}, "on_each_pair's_order": {"agree": 3, "disagree": 0}, "mean_difference": -1.13, "mean_absolute_difference_as_percent_of_the_mean_size": 2.3, "mean_absolute_difference_in_changes_between_members_as_percent_of_their_mean_size": 10.1}, "PBEsol against r²SCAN+rVV10": {"on_each_member's_sign": {"agree": 3, "disagree": 0}, "on_each_pair's_order": {"agree": 3, "disagree": 0}, "mean_difference": -2.33, "mean_absolute_difference_as_percent_of_the_mean_size": 4.6, "mean_absolute_difference_in_changes_between_members_as_percent_of_their_mean_size": 14.7}, "LDA against r²SCAN+rVV10": {"on_each_member's_sign": {"agree": 3, "disagree": 0}, "on_each_pair's_order": {"agree": 3, "disagree": 0}, "mean_difference": -6.43, "mean_absolute_difference_as_percent_of_the_mean_size": 12.8, "mean_absolute_difference_in_changes_between_members_as_percent_of_their_mean_size": 19.7}, "HSE06 against r²SCAN+rVV10": {"on_each_member's_sign": {"agree": 3, "disagree": 0}, "on_each_pair's_order": {"agree": 3, "disagree": 0}, "mean_difference": -1.13, "mean_absolute_difference_as_percent_of_the_mean_size": 2.3, "mean_absolute_difference_in_changes_between_members_as_percent_of_their_mean_size": 9.7}}}, {"quantity": "the barrier to uniform reversal across the cation planes, in meV per formula unit", "methods_and_checks": ["DFT, from structures that the learned potential PET-MAD proposed. Each semilocal functional has its own relaxations, and any other method is a single point on those of r²SCAN+rVV10. A barrier is its top over the starting state, so it leaves out the larger climb from any lower structure on the way. Barriers have no measured values. The nearest checks against measurements follow, for r²SCAN+rVV10. The steepest slope of a uniform reversal's energy against its polarisation, on the route where it's least, against the coercive fields along c of (111) HfO2 films with Ce, Y or Zr: 7.7 times as large on 5 values (mark 50%). This missed our marks. Films switch by nuclei and moving walls."], "members": [{"member": "F", "r²SCAN+rVV10": 123.4, "r²SCAN": 134.9, "PBEsol": 127.8, "LDA": 125.7, "HSE06": 154.3}, {"member": "Cl", "r²SCAN+rVV10": 107.9, "r²SCAN": 118.0, "PBEsol": 111.7, "LDA": 109.6, "HSE06": 136.1}, {"member": "H", "r²SCAN+rVV10": 123.2, "r²SCAN": 134.8, "PBEsol": 127.7, "LDA": 124.7, "HSE06": 154.7}], "agreement": {"margin": 2.0, "all methods": {"on_each_member's_sign": {"agree": 3, "disagree": 0}, "on_each_pair's_order": {"agree": 2, "disagree": 0, "too_close_to_tell": 1}}, "r²SCAN against r²SCAN+rVV10": {"on_each_member's_sign": {"agree": 3, "disagree": 0}, "on_each_pair's_order": {"agree": 2, "disagree": 0, "too_close_to_tell": 1}, "mean_difference": 11.1, "mean_absolute_difference_as_percent_of_the_mean_size": 9.4, "mean_absolute_difference_in_changes_between_members_as_percent_of_their_mean_size": 9.7}, "PBEsol against r²SCAN+rVV10": {"on_each_member's_sign": {"agree": 3, "disagree": 0}, "on_each_pair's_order": {"agree": 2, "disagree": 0, "too_close_to_tell": 1}, "mean_difference": 4.23, "mean_absolute_difference_as_percent_of_the_mean_size": 3.6, "mean_absolute_difference_in_changes_between_members_as_percent_of_their_mean_size": 4.5}, "LDA against r²SCAN+rVV10": {"on_each_member's_sign": {"agree": 3, "disagree": 0}, "on_each_pair's_order": {"agree": 2, "disagree": 0, "too_close_to_tell": 1}, "mean_difference": 1.83, "mean_absolute_difference_as_percent_of_the_mean_size": 1.6, "mean_absolute_difference_in_changes_between_members_as_percent_of_their_mean_size": 5.2}, "HSE06 against r²SCAN+rVV10": {"on_each_member's_sign": {"agree": 3, "disagree": 0}, "on_each_pair's_order": {"agree": 2, "disagree": 0, "too_close_to_tell": 1}, "mean_difference": 30.2, "mean_absolute_difference_as_percent_of_the_mean_size": 25.6, "mean_absolute_difference_in_changes_between_members_as_percent_of_their_mean_size": 21.3}}}, {"quantity": "the barrier on the lowest free path found, in meV per formula unit", "methods_and_checks": ["DFT, from structures that the learned potential PET-MAD proposed. Each semilocal functional has its own relaxations, and any other method is a single point on those of r²SCAN+rVV10. A barrier is its top over the starting state, so it leaves out the larger climb from any lower structure on the way. On a free path the rows of atoms needn't reverse in step, so its barrier depends on the cell's size. The main method is r²SCAN+rVV10. The other methods have only the saddle that is highest in the main one. Barriers have no measured values. The nearest checks against measurements follow, for r²SCAN+rVV10. The steepest slope of a uniform reversal's energy against its polarisation, on the route where it's least, against the coercive fields along c of (111) HfO2 films with Ce, Y or Zr: 7.7 times as large on 5 values (mark 50%). This missed our marks. Films switch by nuclei and moving walls."], "members": [{"member": "F", "r²SCAN+rVV10": 44.5, "r²SCAN": 49.7, "PBEsol": 45.3, "LDA": 44.5}, {"member": "Cl", "r²SCAN+rVV10": 38.8, "r²SCAN": 43.2, "PBEsol": 39.1, "LDA": 38.4, "HSE06": 49.4}, {"member": "H", "note": "Its rows are in step at its top.", "r²SCAN+rVV10": 39.8, "r²SCAN": 39.5, "PBEsol": 38.7, "LDA": 35.1, "HSE06": 39.4}]}, {"quantity": "the polarisation that reverses by the tetragonal structure, in μC/cm²", "methods_and_checks": ["DFT, from structures that the learned potential PET-MAD proposed. Each semilocal functional has its own relaxations, and any other method is a single point on those of r²SCAN+rVV10. The nearest checks against measurements follow, for r²SCAN+rVV10. The polarisation by the tetragonal route, against spontaneous ones inferred from Y-doped HfO2 films: 12% off on 3 values (mark 20%). This met our marks. That polarisation, against √3 times the remanent one of (111) HfO2 films with Ce, Y or Zr: 2.1 times as large on 5 values (mark 20%); the changes are 46% off; 2 of 2 go the right way. This missed our marks. A remanent value counts only the part of a film that is polar and switches."], "members": [{"member": "F", "r²SCAN+rVV10": 50.9, "r²SCAN": 49.0, "PBEsol": 51.6, "LDA": 53.4}, {"member": "Cl", "r²SCAN+rVV10": 51.3, "r²SCAN": 49.1, "PBEsol": 52.1, "LDA": 54.3}, {"member": "H", "r²SCAN+rVV10": 51.0, "r²SCAN": 49.3, "PBEsol": 51.7, "LDA": 53.5}], "agreement": {"margin": 0.3, "all methods": {"on_each_member's_sign": {"agree": 3, "disagree": 0}, "on_each_pair's_order": {"agree": 0, "disagree": 0, "too_close_to_tell": 3}}, "r²SCAN against r²SCAN+rVV10": {"on_each_member's_sign": {"agree": 3, "disagree": 0}, "on_each_pair's_order": {"agree": 0, "disagree": 0, "too_close_to_tell": 3}, "mean_difference": -1.93, "mean_absolute_difference_as_percent_of_the_mean_size": 3.8, "mean_absolute_difference_in_changes_between_members_as_percent_of_their_mean_size": null}, "PBEsol against r²SCAN+rVV10": {"on_each_member's_sign": {"agree": 3, "disagree": 0}, "on_each_pair's_order": {"agree": 1, "disagree": 0, "too_close_to_tell": 2}, "mean_difference": 0.733, "mean_absolute_difference_as_percent_of_the_mean_size": 1.4, "mean_absolute_difference_in_changes_between_members_as_percent_of_their_mean_size": null}, "LDA against r²SCAN+rVV10": {"on_each_member's_sign": {"agree": 3, "disagree": 0}, "on_each_pair's_order": {"agree": 1, "disagree": 0, "too_close_to_tell": 2}, "mean_difference": 2.67, "mean_absolute_difference_as_percent_of_the_mean_size": 5.2, "mean_absolute_difference_in_changes_between_members_as_percent_of_their_mean_size": null}}}, {"quantity": "the polarisation that reverses across the cation planes, in μC/cm²", "methods_and_checks": ["DFT, from structures that the learned potential PET-MAD proposed. Each semilocal functional has its own relaxations, and any other method is a single point on those of r²SCAN+rVV10. The nearest checks against measurements follow, for r²SCAN+rVV10. The polarisation by the tetragonal route, against spontaneous ones inferred from Y-doped HfO2 films: 12% off on 3 values (mark 20%). This met our marks. That polarisation, against √3 times the remanent one of (111) HfO2 films with Ce, Y or Zr: 2.1 times as large on 5 values (mark 20%); the changes are 46% off; 2 of 2 go the right way. This missed our marks. A remanent value counts only the part of a film that is polar and switches."], "members": [{"member": "F", "r²SCAN+rVV10": 64.7, "r²SCAN": 66.0, "PBEsol": 64.6, "LDA": 64.6}, {"member": "Cl", "r²SCAN+rVV10": 62.4, "r²SCAN": 64.0, "PBEsol": 62.2, "LDA": 61.8}, {"member": "H", "r²SCAN+rVV10": 65.4, "r²SCAN": 66.5, "PBEsol": 65.2, "LDA": 65.2}], "agreement": {"margin": 0.3, "all methods": {"on_each_member's_sign": {"agree": 3, "disagree": 0}, "on_each_pair's_order": {"agree": 3, "disagree": 0}}, "r²SCAN against r²SCAN+rVV10": {"on_each_member's_sign": {"agree": 3, "disagree": 0}, "on_each_pair's_order": {"agree": 3, "disagree": 0}, "mean_difference": 1.33, "mean_absolute_difference_as_percent_of_the_mean_size": 2.1, "mean_absolute_difference_in_changes_between_members_as_percent_of_their_mean_size": 16.7}, "PBEsol against r²SCAN+rVV10": {"on_each_member's_sign": {"agree": 3, "disagree": 0}, "on_each_pair's_order": {"agree": 3, "disagree": 0}, "mean_difference": -0.167, "mean_absolute_difference_as_percent_of_the_mean_size": 0.3, "mean_absolute_difference_in_changes_between_members_as_percent_of_their_mean_size": 3.3}, "LDA against r²SCAN+rVV10": {"on_each_member's_sign": {"agree": 3, "disagree": 0}, "on_each_pair's_order": {"agree": 3, "disagree": 0}, "mean_difference": -0.3, "mean_absolute_difference_as_percent_of_the_mean_size": 0.5, "mean_absolute_difference_in_changes_between_members_as_percent_of_their_mean_size": 16.7}}}]}